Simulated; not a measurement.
{"formula": "ScInGeBr6", "space_group": "P312", "property": "effective masses", "method": {"name": "r²SCAN+rVV10 without spin–orbit coupling or phonons, as the bare bands' conductivity masses, averaged over each edge's carriers at 300 K", "program": "The DFT code and BoltzTraP2 26.3.1"}, "notes": ["A carrier's mass is the harmonic mean over directions.", "The distance to the next band is the least at one k-point, among the states within 0.1 eV of the edge.", "Spin–orbit coupling on its heavy atoms can change the masses markedly.", "Coordinates of k are in the reciprocal axes of the conventional cell.", "The remaining notes are on the crystal's structure and ground state.", "The gap of a halide in r²SCAN+rVV10 is typically 25 to 35% too narrow, by our tests."], "caution": "Some of these results are doubtful; see the notes after them.", "structure": {"cell": {"a": 7.046, "c": 6.833}, "sites": [["Sc", "1a", 0, 0, 0], ["In", "1d", "1/3", "2/3", 0.5], ["Ge", "1e", "2/3", "1/3", 0], ["Br", "6l", 0.3196, 0.0301, 0.2277]], "relaxed_in": "r²SCAN+rVV10", "starting_structure": "a calculated one from the Alexandria database"}, "values": {"electron_mass_mₑ": 5.6, "electron_masses_by_direction_mₑ": {"in the ab plane": 10, "along c": 3.0}, "electron_density_of_states_mass_mₑ": 12, "effective_density_of_conduction_states_at_300_K_per_cm3": 9.8e+20, "conduction_bottom_at": "near k = (0.38, −0.19, 0.43)", "distance_to_the_next_conduction_band_eV": 0.0, "hole_mass_mₑ": 1.4, "hole_masses_by_direction_mₑ": {"in the ab plane": 1.1, "along c": 3.3}, "hole_density_of_states_mass_mₑ": 1.7, "effective_density_of_valence_states_at_300_K_per_cm3": 5.7e+19, "valence_top_at": "Γ", "distance_to_the_next_valence_band_eV": 1.14}, "ground_state": {"method": "r²SCAN+rVV10", "program": "dft", "energy_above_hull_meV_per_atom": 121, "magnetic_order": "none"}, "notes_on_the_results": {"on_the_method": {"known_error": "We have no test on bands as narrow as its electrons', whose masses depend strongly on the functional, and whose real carriers often hop as small polarons, while in our tests the holes' masses of nine semiconductors were 13% off HSE06's."}}, "run_times": {"this_property": ["r²SCAN+rVV10 single point with band energies, 2 runs (9 atoms, 4×4×4 k-mesh): 13 s (bands at 1 k-point) and 24 s (bands at 34 k-points) on 4 vCPUs (Intel Xeon).", "r²SCAN+rVV10 single point with band energies, 4 runs (9 atoms, 4×4×4 k-mesh): from 18 s (bands at 119 k-points) to 32 s (bands at 320 k-points) on 16 vCPUs (Intel Xeon), summing to 96 s.", "BoltzTraP2, band interpolation and Boltzmann transport (9 atoms, 4 bands, 303 irreducible k-points): 5 s on 4 vCPUs (AMD EPYC).", "Together these used 28 vCPU-minutes."]}}